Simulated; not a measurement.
{"formula": "PuCCl", "space_group": "C2/m", "property": "electric field gradients and quadrupole couplings", "method": {"name": "r²SCAN+rVV10", "program": "dft", "known_error": "In our tests on 74 crystals, none a known magnet or with a U, 83 quadrupole couplings lay typically 10% from the measured ones, but small ones can be far off, and in four salts with nearly degenerate d orbitals Fe's Mössbauer splittings were mostly 1.6 to 3 times too large."}, "notes": ["The gradients are for atoms at rest. Vzz is the tensor's principal value of largest size. A coupling is the size of eQVzz/h, for the isotope's tabulated quadrupole moment Q (Stone, IAEA, INDC(NDS)-0833, 2021).", "Spin–orbit coupling is left out, which can move the gradients at and beside Pu. In our tests it moved some heavy elements' by next to nothing, and Bi's in Bi₂Se₃ by over half.", "The gradients are those of the magnetic state, whose order, uneven filling of the orbitals or slight distortion can give a site a gradient or an asymmetry that the structure's symmetry forbids. Where it makes a site's atoms differ, the largest is given. An NQR line leaves out the hyperfine field of that order, which would split it.", "The remaining notes are on the crystal's structure and ground state.", "A partly filled 5f shell has several states in r²SCAN, and a calculation can end in one that is up to 0.1 eV per atom above the lowest, with another gap and another ranking of the magnetic orders. In our tests, r²SCAN's volumes for metals with moments on plutonium ran from 6% too small to 10% too large.", "The ground state's moments on plutonium are the spins alone, without the orbital moments that spin–orbit coupling brings. The real moments on plutonium, and their order, may be quite different, and in many such metals they vanish.", "DFT can miss strong correlation in the 5f bands of plutonium, so the real states at the Fermi level may be quite different.", "The ground state's two gaps alone don't show whether spin–orbit coupling has inverted the bands.", "Without a U, r²SCAN+rVV10 can turn an insulating oxide or halide with moments into a metal.", "r²SCAN+rVV10 can give a metal moments that are too large, or that the real one lacks, and can choose the wrong order."], "caution": "Some of these results are doubtful; see the notes after them.", "values": {"sites": {"Pu": {"Vzz_1e21_V_per_m2": null}, "C": {"Vzz_1e21_V_per_m2": -4.11, "asymmetry": 0.15}, "Cl": {"Vzz_1e21_V_per_m2": 1.17, "asymmetry": 0.27, "Vzz_axis": "at 58° to its shortest bond (to Pu)", "isotope": "35Cl", "quadrupole_coupling_size_MHz": 2.31, "highest_NQR_line_MHz": 1.17}}}, "structure": {"cell": {"a": 6.901, "b": 3.676, "c": 9.511, "beta": 94.16}, "sites": [["Pu", "4i", 0.1437, 0, 0.1606], ["C", "4i", 0.4262, 0, 0.042], ["Cl", "4i", 0.1718, 0, 0.6528]], "relaxed_in": "r²SCAN+rVV10", "starting_structure": "a calculated one from the Alexandria database"}, "ground_state": {"method": "r²SCAN+rVV10", "program": "dft", "energy_above_hull_meV_per_atom": 0, "magnetic_order": "antiferromagnetic"}, "notes_on_the_results": {"notes": ["In 10²¹ V/m², Vzz comes out as −15.7 (asymmetry 0.96) at Pu. That isn't given as a value, since the f shell may be partly filled, and this calculation can't be relied on for which of its orbitals are filled.", "By Löwdin's projections, Cl's p orbital along the axis of Vzz holds 1.74 electrons, and the two across it 1.76 each on average. These counts move charge from anions to cations, so they compare only between sites with like neighbours, and to about 0.03 electron. In our tests an imbalance of under 0.2 electron followed the gradient poorly.", "At C, a coarser mesh of k-points may change the gradient by up to a quarter, or by 0.04 × 10²¹ V/m² where it is small.", "Where the asymmetry is near 1, Vzz's sign and axis say little."]}, "run_times": {"this_property": ["r²SCAN+rVV10 single point with electric field gradients, 2 runs (6 atoms, spin-polarised): 1.8 min (1,620 k-points) and 4.9 min (3,456 k-points) on 16 vCPUs.", "r²SCAN+rVV10 single point (6 atoms, 784 k-points, spin-polarised): 2.0 min on 16 vCPUs (AMD EPYC).", "Together these used 2.3 vCPU-hours."]}}